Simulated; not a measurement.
{"material": "amorphous HfAl₂O₅", "defect": "S in place of O", "method": "These results are calculated by density functional theory, in the hybrid HSE06 unless a key names another functional. The film is modelled by 6 periodic cells, with no surface, which were chosen from 8 for a low energy and a wide gap. First the learned potential PET-MAD-S 1.6 quenched them from the melt at about 70 K/ps, with springs to keep hot anions from pairing. r²SCAN then aged each by keeping whichever of over 100 local disturbances lowered it, and r²SCAN+rVV10 relaxed it to zero stress. Plain r²SCAN then relaxed its atoms once more. Each site is a random O atom of a cell. The film only relaxes about the defect, and isn't melted or annealed with it, so an impurity that was there during growth may be bonded otherwise. Our plane-wave PAW DFT code relaxed each charge at fixed volume and spin, first in r²SCAN (500 eV) from distorted starts and from the neighbouring charges' structures, and then in HSE06 (450 eV) from the best of those, at the k-point (¼, ¼, ¼), with Γ too for the band edges. Spin–orbit coupling and zero-point motion are left out. Charged cells have Kumagai and Oba's correction, and vertical levels that of Gake et al., both in our own code, with the film's dielectric constants from perturbation theory in r²SCAN, at Γ in one to three of its cells.", "known_error": "In our tests, mostly on vacancies, H and main-group guests in oxides and nitrides, a site's thermodynamic level in HSE06 moved by 0.05 eV in VASP at the same structures (root mean square), by 0.2 in a cell four times as large, and by 0.2 with 60% more starts, which moved a mean of six sites by 0.1. Most hardly moved, and a few by 1 eV or more. Those starts moved HSE06's vertical levels by 0.4 eV, and formation energies in both HSE06 and r²SCAN by 0.2, apart from two sites in Si₃N₄. Where we compared them, HSE06's gaps of such cells lay from about 1.5 eV under measured ones (SiO₂ and AlN) to about 1 over (Nb₂O₅), so whether a level near an edge is in a real film's gap isn't settled.", "check_against_measurements": "In HSE06, eleven vertical levels in amorphous oxides were 0.9 eV from measured absorption, photoemission and detrapping energies (root mean square), which misses our bar of 0.6, though an absorption also has the attraction that these leave out. The error in a change was 1.2 eV, against 2.1 for predicting none. HSE06's thermodynamic levels in two silicate glasses failed against redox potentials in melts: under 80% of pairs were in order, and changes were worse than predicting none. A melt compensates each charge and these cells don't, and the errors follow the defect's charge, by about 1 eV for each unit.", "definitions": "A level is the Fermi level at which two relaxed charges are equal in energy, whatever barrier lies between them. A vertical level keeps the atoms of its first charge, and has no attraction between electron and hole. Each method's edges are its own highest filled and lowest empty levels of the same cell with nothing added. They can be tail states, and they and the film's own traps can lie on the miscoordinated atoms that a fast quench leaves. U is the level at which a charge gains an electron less that at which it loses one. It is given only at sites where every carrier is on or beside the defect, so its mean needn't be the difference of the mean levels. A carrier counts as spread if under about half of it lies in a sphere of 15 atoms' volume. So small a cell can't hold a shallow, hydrogen-like state. A state with no unpaired electron is spin-restricted. Each method has its own state of each charge, which is the lowest that it found, except that one with a spread carrier has to be 0.7 eV lower to count, and one with a carrier trapped elsewhere 0.5 eV. Charges that weren't tried can be lower, as the film itself can trap further carriers. A bond is any contact within 0.45 Å of the covalent radii's sum that no third atom bridges at over 80°. Formation energies have the Fermi level at the method's own valence edge, and exchange atoms with orthorhombic S₈ and O₂ molecules. They leave out what the glass itself gained, where undoing the defect shows a gain. An atom's spin or share is that in its Voronoi cell.", "charges_tried": ["+2", "+1", "0", "−1"], "site": "6 of 6", "place_angstrom": [8.55, 9.76, 3.69], "bonds_of_the_O_that_was_there_in_r2scan": "Al at 1.88, Al at 2.08, Hf at 2.17, Hf at 2.42 Å", "the_host_cells_atoms_by_number_of_bonds_in_r2scan": {"Al": {"4": 12, "5": 16}, "Hf": {"5": 1, "6": 6, "7": 6, "8": 1}, "O": {"2": 1, "3": 59, "4": 10}}, "structure_before_relaxing_made_from_the_r2scan_host": {"lattice_angstrom": [[10.791, 0.1, -0.042], [0.098, 10.955, 0.252], [-0.041, 0.252, 10.757]], "positions_angstrom": {"Al1": [6.26, 1.24, 0.0], "Al2": [2.2, 8.17, 2.0], "Al3": [8.25, 2.68, 8.55], "Al4": [1.73, 4.39, 8.65], "Al5": [5.03, 7.85, 1.93], "Al6": [6.22, 3.87, 6.17], "Al7": [8.32, 8.06, 10.44], "Al8": [5.21, 2.36, 2.54], "Al9": [2.79, 6.66, 9.93], "Al10": [5.79, 10.55, 2.61], "Al11": [7.37, 8.32, 4.0], "Al12": [9.44, 3.88, 0.47], "Al13": [7.8, 1.38, 5.52], "Al14": [8.97, 5.98, 2.09], "Al15": [10.79, 7.15, 8.44], "Al16": [3.87, 10.4, 11.01], "Al17": [1.21, 5.73, 1.28], "Al18": [8.58, 11.52, 2.58], "Al19": [5.78, 8.23, 9.68], "Al20": [8.44, 5.61, 4.8], "Al21": [10.71, 4.69, 6.47], "Al22": [3.26, 4.06, 3.18], "Al23": [4.01, 8.1, 4.74], "Al24": [6.09, 8.08, 6.47], "Al25": [4.8, 5.66, 8.22], "Al26": [1.66, 9.48, 9.8], "Al27": [0.92, 7.46, 5.62], "Al28": [5.47, 5.59, 3.84], "Hf29": [10.23, 8.89, 2.64], "Hf30": [9.37, 9.44, 5.95], "Hf31": [7.17, 10.64, 8.34], "Hf32": [10.33, 0.57, 7.71], "Hf33": [10.05, 2.88, 3.55], "Hf34": [2.32, 0.38, 2.7], "Hf35": [3.43, 1.25, 8.37], "Hf36": [2.83, 5.14, 5.9], "Hf37": [5.97, 4.76, 0.58], "Hf38": [10.67, 1.09, 0.13], "Hf39": [4.91, 0.54, 5.57], "Hf40": [1.71, 1.91, 5.59], "Hf41": [2.41, 3.09, 0.57], "Hf42": [7.77, 5.65, 8.47], "O43": [0.86, 5.72, 5.5], "O44": [2.72, 6.77, 0.94], "O45": [7.21, 1.45, 9.35], "O46": [5.57, 7.2, 4.8], "O47": [9.09, 5.53, 6.43], "O48": [10.81, 8.14, 6.98], "O49": [5.6, 0.9, 3.52], "O50": [2.68, 7.49, 5.71], "O51": [5.9, 4.79, 9.34], "O52": [7.29, 10.73, 6.12], "O53": [8.58, 4.13, 9.64], "O54": [1.34, 9.62, 2.91], "O55": [8.56, 1.6, 7.09], "O56": [5.67, 6.25, 2.12], "O57": [6.11, 2.66, 1.03], "O58": [10.48, 11.08, 5.95], "O59": [9.45, 4.78, 3.56], "O60": [13.15, 9.38, 0.61], "O61": [-0.23, 8.3, 4.61], "O62": [5.24, 0.49, 7.6], "O63": [3.12, 10.33, 9.27], "O64": [6.23, 6.52, 7.42], "O65": [3.43, 2.3, 2.33], "O66": [1.74, 5.21, 10.32], "O67": [4.63, 0.95, 10.21], "O68": [6.18, 8.89, 2.85], "O69": [10.48, 3.11, 5.49], "O70": [4.88, 9.38, 5.66], "O71": [2.99, 0.43, 4.6], "O72": [7.94, 4.74, 1.31], "O73": [0.72, 7.22, 2.28], "O74": [6.04, 8.93, 8.05], "O75": [3.65, 8.19, 3.02], "O76": [0.9, 1.64, 3.52], "O77": [6.84, 4.92, 4.86], "O78": [8.54, 1.55, 3.9], "O79": [2.66, 2.94, 9.29], "O80": [6.27, 2.23, 5.59], "O81": [9.27, 2.2, 1.54], "O82": [0.21, 5.32, 8.19], "O83": [9.18, 7.19, 9.13], "O84": [7.08, 11.22, 1.61], "O85": [5.12, 3.91, 3.25], "O86": [10.29, 5.37, 1.04], "O87": [3.62, 1.88, 6.47], "O88": [7.38, 3.86, 7.48], "O89": [9.89, 10.69, 1.68], "O90": [5.02, 8.71, 0.38], "O91": [1.57, 3.71, 6.96], "O92": [3.66, 5.63, 4.08], "O93": [1.4, 7.78, 9.37], "O94": [8.26, 6.88, 3.54], "O95": [2.59, 3.49, 4.71], "O96": [9.1, 9.95, 7.92], "O97": [0.3, 10.55, 9.79], "O98": [7.71, 8.2, 5.74], "O99": [4.42, 7.06, 9.39], "O100": [9.05, 7.74, 1.29], "O101": [0.27, 3.23, 10.95], "O102": [1.8, 1.01, 0.75], "O103": [1.81, 4.34, 2.19], "O104": [6.94, 6.92, 10.24], "O105": [2.96, 5.63, 8.12], "O106": [7.37, 9.47, 10.03], "O107": [9.83, 1.94, 9.12], "O108": [1.49, 0.99, 7.46], "O109": [4.17, 10.64, 2.01], "O110": [4.07, 4.28, 0.65], "O111": [4.7, 4.6, 6.67], "S112": [8.55, 9.76, 3.69]}}, "gap_in_hse06_ev": 5.51, "gap_in_r2scan_ev": 4.44, "levels": [{"charges": "+2/+1", "above_valence_edge_in_hse06_ev": 2.16, "below_conduction_edge_in_hse06_ev": 3.35, "above_valence_edge_in_r2scan_ev": 1.16}, {"charges": "+1/0", "above_valence_edge_in_hse06_ev": 0.62, "below_conduction_edge_in_hse06_ev": 4.89, "above_valence_edge_in_r2scan_ev": -0.05}, {"charges": "0/−1", "above_valence_edge_in_hse06_ev": 5.77, "below_conduction_edge_in_hse06_ev": -0.26, "above_valence_edge_in_r2scan_ev": 4.89, "notes_on_hse06": ["Here it lies above the conduction edge, so charge −1 is at best metastable.", "Here the spin changes on the atoms beside the S, and hardly on the S itself."]}, {"charges": "+2/0", "above_valence_edge_in_hse06_ev": 1.39, "below_conduction_edge_in_hse06_ev": 4.12, "above_valence_edge_in_r2scan_ev": 0.56}], "vertical_levels": [{"from_charge": "+2", "to_charge": "+1", "above_valence_edge_in_hse06_ev": 4.43, "below_conduction_edge_in_hse06_ev": 1.08}, {"from_charge": "+1", "to_charge": "0", "above_valence_edge_in_hse06_ev": 2.38, "below_conduction_edge_in_hse06_ev": 3.13}, {"from_charge": "−1", "to_charge": "0", "above_valence_edge_in_hse06_ev": 4.64, "below_conduction_edge_in_hse06_ev": 0.87}], "u_by_charge_in_hse06_ev": {"+1": -1.54, "0": 5.15}, "states_in_hse06": [{"charge": "+2", "unpaired_electrons": 0, "carriers": "on or beside the defect", "lowest_of_the_charges_tried_at_fermi_levels": "below 1.39 eV", "formation_energy_in_r2scan_ev": 2.73, "correction_included_in_hse06_ev": 0.63, "bonds_of_the_added_S": "O at 1.64, Al at 2.38, Al at 2.42, Al at 2.66, Hf at 2.87 Å", "new_bonds_between_anions": ["O52–S112 at 1.64 Å"], "unpaired_electrons_tried_in_either_method": [0, 2], "starts": {"HSE06": 1, "r²SCAN": 11}, "largest_force_ev_per_angstrom": 0.022, "relaxed_positions_of_atoms_that_moved_over_0.15_angstrom": {"Al11": [7.0, 8.09, 4.16], "Al13": [8.07, 1.69, 5.37], "Al18": [8.59, 11.95, 2.43], "Al19": [5.7, 8.09, 9.76], "Al22": [3.28, 4.11, 3.03], "Al24": [6.01, 8.12, 6.64], "Hf30": [9.44, 9.29, 6.14], "Hf31": [7.09, 10.6, 8.68], "Hf33": [10.41, 3.16, 3.36], "O52": [7.85, 10.85, 5.5], "O55": [8.79, 1.82, 6.95], "O58": [10.57, 10.89, 6.05], "O59": [9.49, 4.94, 3.53], "O62": [5.33, 0.43, 7.47], "O67": [4.71, 0.87, 10.09], "O69": [10.62, 3.22, 5.32], "O74": [5.96, 8.93, 8.22], "O78": [8.72, 1.97, 3.74], "O81": [9.34, 2.35, 1.37], "O84": [7.1, 11.38, 1.53], "O85": [5.12, 3.82, 3.4], "O96": [8.88, 10.11, 7.95], "O98": [7.61, 8.27, 5.88], "O99": [4.4, 6.91, 9.53], "O101": [0.32, 3.21, 10.8], "O103": [1.56, 4.21, 2.28], "O106": [7.37, 9.45, 10.23], "O110": [3.95, 4.35, 1.1], "S112": [8.11, 10.24, 4.0]}}, {"charge": "+1", "unpaired_electrons": 1, "carriers": "on or beside the defect", "formation_energy_in_r2scan_ev": 3.89, "correction_included_in_hse06_ev": 0.21, "bonds_of_the_added_S": "Al at 2.33, Al at 2.36, Hf at 2.59, Hf at 2.68 Å", "atoms_with_most_spin": [{"atom": "S112", "spin": 0.46}, {"atom": "O52", "spin": 0.37, "from_the_added_atom_angstrom": 2.3, "bonds": "Al at 1.78, Hf at 2.48, Hf at 2.49, Hf at 2.49 Å"}], "other_minima": [{"uncorrected_energy_over_this_in_hse06_ev": -0.37, "unpaired_electrons": 1, "carriers": "some trapped elsewhere in the film"}], "unpaired_electrons_tried_in_either_method": [1], "starts": {"HSE06": 2, "r²SCAN": 13}, "largest_force_ev_per_angstrom": 0.02, "relaxed_positions_of_atoms_that_moved_over_0.15_angstrom": {"Al11": [7.03, 8.06, 4.1], "Al18": [8.54, 11.85, 2.43], "Hf30": [9.38, 9.29, 6.11], "Hf33": [10.17, 3.0, 3.53], "O52": [7.37, 10.74, 5.97], "O78": [8.56, 1.81, 3.85], "S112": [8.21, 10.06, 3.93]}}, {"charge": "0", "unpaired_electrons": 0, "lowest_of_the_charges_tried_at_fermi_levels": "above 1.39 eV", "formation_energy_in_r2scan_ev": 3.85, "bonds_of_the_added_S": "Al at 2.30, Al at 2.30, Hf at 2.51, Hf at 2.56 Å", "unpaired_electrons_tried_in_either_method": [0], "starts": {"HSE06": 1, "r²SCAN": 9}, "largest_force_ev_per_angstrom": 0.015, "relaxed_positions_of_atoms_that_moved_over_0.15_angstrom": {"Al11": [7.08, 8.08, 4.08], "Al18": [8.56, 11.78, 2.41], "Hf30": [9.37, 9.31, 6.07], "O52": [7.2, 10.78, 6.25], "O78": [8.53, 1.76, 3.86], "S112": [8.34, 9.98, 3.83]}}, {"charge": "−1", "unpaired_electrons": 1, "carriers": "on or beside the defect", "formation_energy_in_r2scan_ev": 8.74, "correction_included_in_hse06_ev": 0.05, "bonds_of_the_added_S": "Al at 2.29, Al at 2.29, Hf at 2.52, Hf at 2.52, Al at 2.70 Å", "atoms_with_most_spin": [{"atom": "Hf29", "spin": 0.36, "from_the_added_atom_angstrom": 2.5, "bonds": "O at 2.07, O at 2.08, O at 2.14, O at 2.15, O at 2.19, S at 2.52 Å"}, {"atom": "Hf30", "spin": 0.18, "from_the_added_atom_angstrom": 2.5, "bonds": "O at 2.01, O at 2.08, O at 2.12, O at 2.15, O at 2.17, S at 2.52 Å"}], "other_minima": [{"uncorrected_energy_over_this_in_hse06_ev": -0.49, "unpaired_electrons": 1, "carriers": "some trapped elsewhere in the film"}], "unpaired_electrons_tried_in_either_method": [1], "starts": {"HSE06": 2, "r²SCAN": 10}, "largest_force_ev_per_angstrom": 0.02, "relaxed_positions_of_atoms_that_moved_over_0.15_angstrom": {"Al5": [4.78, 7.72, 1.81], "Al11": [7.05, 8.08, 4.01], "Al18": [8.55, 11.78, 2.37], "Hf30": [9.52, 9.3, 5.87], "O44": [2.92, 6.86, 0.99], "O52": [7.0, 10.81, 6.21], "O58": [10.6, 10.99, 5.94], "O61": [-0.13, 8.12, 4.56], "O68": [6.04, 8.73, 2.7], "O78": [8.48, 1.77, 3.84], "S112": [8.25, 10.02, 3.81]}}]}